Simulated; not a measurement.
{"formula": "CdZrF6", "space_group": "Fm-3m", "property": "spin–orbit splittings at the band edges", "method": {"name": "r²SCAN with spin–orbit coupling", "program": "dft", "known_error": "In our tests on 11 semiconductors with no atom heavier than tellurium, r²SCAN's split-off energies were typically 5% under the measured ones (in Carrier and Wei, arXiv:cond-mat/0403409), while its gaps are usually too narrow, and its spin splittings have had only one test against measurement (Sakano et al., arXiv:1205.3005)."}, "notes": ["The bands, and so the gap, were made self-consistent with spin–orbit coupling, with no atom moved.", "The crystal has an inversion, which with time reversal keeps every level twofold, so no band's spins are split.", "The remaining notes are on the crystal's structure and ground state.", "The gap of a halide in r²SCAN is typically 25 to 35% too narrow, by our tests."], "structure": {"cell": {"a": 8.463}, "sites": [["Cd", "4a", 0, 0, 0], ["Zr", "4b", 0.5, 0.5, 0.5], ["F", "24e", 0.2621, 0, 0]], "relaxed_in": "r²SCAN", "starting_structure": "a calculated one from the Open Quantum Materials Database"}, "values": {"r²SCAN_gap_without_the_coupling_eV": 6.84, "r²SCAN_gap_with_the_coupling_eV": 6.81, "valence_top_at": "L", "conduction_bottom_at": "Γ", "valence_spin_splitting_meV": 0, "valence_spin_splitting_coefficient_α_eV_Å": 0, "conduction_spin_splitting_meV": 0, "conduction_spin_splitting_coefficient_α_eV_Å": 0}, "ground_state": {"method": "r²SCAN", "program": "dft", "energy_above_hull_meV_per_atom": 37, "magnetic_order": "none"}, "notes_on_the_results": {"notes": ["Without the coupling, neither edge is a threefold level that lies clear of the other bands, so no split-off energy is given."]}, "run_times": {"this_property": ["r²SCAN+SOC single point with band energies (8 atoms, 4×4×4 k-mesh, with a search for the band edges over many further k-points): 6 s on 16 vCPUs (AMD EPYC)."]}}